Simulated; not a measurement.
{"what": "The least recoil energy that knocks TiO₃ off a surface, as in sputtering and in the ion step of plasma atomic layer etching", "surface": "bare TiN(100), then modified (N replaced by O: 6 in the cell, or 8.4 per nm²)", "kick": "It's given to the group TiO₃, led by its Ti, with ligands that it shared with its neighbours, along the outward normal. All its atoms get the same velocity, whereas a real collision usually hits one. Of a recoil of the Ti alone, only 50% would be the motion of the group as a whole, so its threshold could be quite different.", "series": "Other records change the material, its ending, the modifier, its coverage, the kicked atoms or the angle.", "method": "Born–Oppenheimer molecular dynamics in plane-wave PAW DFT, with r²SCAN in VASP, a cutoff of 400 eV and no dipole correction. It has a shifted 2×2 mesh, Gaussian smearing of 0.2 eV, whose free energy it follows, and the PAW files N, O and Ti_pv.", "search": "The kicked atoms are given one common velocity, and the rest start still, at 0 K. Velocity Verlet moves them on VASP's forces, with no thermostat and a time step that keeps each move under about 0.1 Å. As bonds stretch, the electrons are solved again from spin-polarised starts, and a lower state is taken. A trial near the threshold then goes back to about where that state became the lower. The energy that it still gains is added to the outward motion of the kicked atoms and their ligands. A trial ends once the leading atom has turned back, or has come clear, with whatever it carries, by 2.5 Å more than the covalent radii's sum and at least 4 Å, or by 0.8 Å less once it's over the whole slab and pulled by under 0.2 eV/Å. One that does neither in 1.6 ps or 700 steps, or that nears the slab's next image, counts as not leaving. One that is clear counts as leaving if it has energy to spare. That is its kinetic energy along the normal, less the binding that remains and the numerical drift of the total energy, of which a hot molecule, or one with atoms that weren't kicked, is charged only its rise's share. The binding comes from the slab and the fragment calculated apart, each neutral and as it stands. Kicks are tried until one that takes it off and one that doesn't lie within 6%. That assumes that a stronger kick never does less, which can fail where the atom runs into others or can take them with it. Where that seemed likely, a weaker kick was tried too.", "limits": "This is one site and one direction, and counts only the first flight. What leaves is taken to be neutral, and the electrons stay in their lowest state that was found. Their total spin is free to change, which a real flight may be too quick for, and would then cost more. There are no vibrations, which would spread the threshold, and no spin–orbit coupling, which would lower it for a heavy open-shell atom. It isn't the ion energy at which sputtering begins, since an ion passes on only part of its energy, and that has to be turned outwards.", "check_against_measurements": "Three thresholds in r²SCAN were checked against electron-beam damage. A threshold's largest part is the energy to free an atom, which was checked by 24 elements' cohesive energies, without zero-point or spin–orbit terms. In r²SCAN those are a mean of 0.36 eV (6%) off, and the differences between elements 0.51 eV (25%), of which 94% have the right sign. The three thresholds meet the marks that were set beforehand, and those differences miss theirs, of 20%. Neither check has a surface of this sort, so it's unchecked.", "slab": "Ti₃₂N₂₆O₆, over 71 Å². The slab was cut from the bulk crystal, with 4 atomic layers. The lowest 2 are held at the bulk's places. The modified layer is the lowest, in r²SCAN+rVV10 in our DFT code, of those that learned potentials proposed after 9,242 trial structures. A plasma leaves a layer that is less ordered, and often thicker. Its lattice is r²SCAN+rVV10's, from our DFT code. Its free atoms were relaxed in r²SCAN in VASP, to a largest force of 0.04 eV/Å.", "threshold_in_r²SCAN": {"eV": 22.8, "between_eV": [22.0, 23.21], "found": "where the spare energy vanishes, by interpolation", "the_Ti_leaves_just_above_it_as": "TiO₂"}, "the_kicked_atoms": {"about": "In r²SCAN, before the kick. Bonds are judged by distance, up to 1.25 times the covalent radii's sum, but none is counted between a compound's cations, and only one for an H on a non-metal. Bader's charges scatter by about 0.1 e between like atoms.", "kicked_mass_Da": 95.9, "depth_of_the_Ti_under_the_highest_atom_Å": 0.36, "bonds_to_the_rest_Å": {"Ti–N": [2.01, 2.02], "O–Ti": [2.12, 2.12, 2.12, 2.12, 2.12, 2.12, 2.23, 2.23, 2.23, 2.24, 2.24, 2.24]}, "bonds_within_the_group_Å": {"Ti–O": [2.12, 2.12, 2.24]}, "Bader_charges_e": {"the_kicked_Ti": 1.64, "the_whole_group": -2.67, "mean_of_the_atoms_that_hold_it": {"N": -1.81, "Ti": 1.67}}}, "frozen_removal_energy": {"about": "The energy to take the kicked atoms far away with every atom frozen, theirs and the slab's, as single points on the r²SCAN structure. The slab and the free atoms are each neutral, and each the lowest that a few starting spins led to. The other methods start from r²SCAN's electronic states, and only rVV10 has long-range dispersion. Nothing relaxes, so it's more than a desorption energy.", "eV": {"r²SCAN": 20.97, "r²SCAN+rVV10": 21.57, "PBEsol": 21.55, "RPBE": 17.98}, "the_methods": "agree that it costs energy", "spread_eV": 3.59, "spread_%_of_r²SCAN's": 17.1, "moments_in_r²SCAN_μB": {"free TiO₃": 2, "the slab that is left": 1.16}, "note": "The slab that is left has 0.3 μB in PBEsol and 0.4 μB in RPBE."}, "trials_in_r²SCAN": [{"kick_eV": 18.7, "outcome": "the Ti turned back", "after_fs": 143, "steps_calculated": 76, "highest_rise_of_the_group's_centre_Å": 3.03, "gained_by_changes_of_spin_state_eV": 0.04, "drift_of_the_total_energy_%_of_the_kick": 0.1}, {"kick_eV": 22.0, "outcome": "TiO₂ comes clear, but would fall back", "kicked_atoms_that_the_Ti_left_behind": ["O"], "after_fs": 206, "steps_calculated": 110, "highest_rise_of_the_group's_centre_Å": 5.11, "kinetic_energy_along_the_normal_eV": 0.17, "binding_that_remains_eV": 0.31, "spare_eV": -0.24, "drift_of_the_total_energy_%_of_the_kick": 0.9}, {"kick_eV": 23.21, "outcome": "TiO₂ leaves", "kicked_atoms_that_the_Ti_left_behind": ["O"], "after_fs": 202, "steps_calculated": 112, "highest_rise_of_the_group's_centre_Å": 5.53, "kinetic_energy_along_the_normal_eV": 0.4, "binding_that_remains_eV": 0.24, "spare_eV": 0.11, "gained_by_changes_of_spin_state_eV": 0.01, "drift_of_the_total_energy_%_of_the_kick": 0.3}, {"kick_eV": 29.66, "outcome": "TiO₃ leaves", "after_fs": 93, "steps_calculated": 70, "highest_rise_of_the_group's_centre_Å": 4.87, "kinetic_energy_along_the_normal_eV": 7.68, "binding_that_remains_eV": 0.28, "spare_eV": 7.59, "gained_by_changes_of_spin_state_eV": 0.01, "drift_of_the_total_energy_%_of_the_kick": -0.8}], "the_slowest_flight_that_left": {"about": "In r²SCAN, after the kick of 23.21 eV. The rise, the kinetic energy and the pull are along the normal, for the centre of mass of the kicked atoms with any ligands that hung on them, less any that have broken away. Their moment is that within the PAW spheres, which hold only part of it.", "columns": ["fs", "rise_Å", "kinetic_energy_eV", "the_cell's_potential_energy_eV", "pull_back_eV_per_Å", "moment_μB"], "rows": [[7.99, 0.54, 21.06, 2.15, 6.25, 0.0], [16.32, 1.06, 17.73, 5.09, 6.96, 0.82], [24.79, 1.54, 14.17, 7.43, 7.82, 0.77], [34.92, 2.04, 10.23, 9.45, 7.67, 0.65], [47.18, 2.54, 6.95, 10.63, 4.78, 0.05], [60.99, 3.01, 4.84, 12.87, 4.54, 0.04], [80.59, 3.55, 2.75, 17.47, 3.29, 0.95], [104.56, 4.01, 1.18, 15.92, 3.71, 0.21], [167.63, 5.18, 0.49, 16.64, 0.34, 0.09], [170.15, 5.21, 0.48, 16.64, 0.29, 0.11], [199.08, 5.5, 0.4, 15.88, 0.23, 0.12]], "hardest_pull_eV_per_Å": 7.97, "at_a_rise_of_Å": 1.76, "as_TiO₂_comes_clear": {"angle_from_the_normal_deg": 40, "kinetic_energy_of_its_sideways_motion_eV": 0.29, "kinetic_energy_of_its_rotation_and_vibration_eV": 3.66, "kinetic_energy_of_the_slab_eV": 3.24, "largest_move_of_an_atom_of_the_slab_Å": 1.14}}, "tests_of_the_method": {"The frozen removal energy in r²SCAN on a shifted 4×4 mesh": {"eV": 21.15, "difference_eV": 0.18, "difference_%": 0.8}}, "structure": {"about": "In Å, with atoms counted from 0.", "cell": [[8.449, 0.0, 0.0], [0.0, 8.449, 0.0], [0.0, 0.0, 20.6]], "symbols": ["Ti", "Ti", "Ti", "Ti", "Ti", "Ti", "Ti", "Ti", "N", "N", "N", "N", "N", "N", "N", "N", "Ti", "Ti", "Ti", "Ti", "Ti", "Ti", "Ti", "Ti", "N", "N", "N", "N", "N", "N", "N", "N", "Ti", "Ti", "Ti", "Ti", "N", "N", "N", "N", "Ti", "Ti", "Ti", "Ti", "O", "O", "N", "O", "Ti", "Ti", "Ti", "Ti", "N", "N", "N", "N", "Ti", "Ti", "Ti", "Ti", "O", "O", "N", "O"], "positions": [[2.112, 4.224, 2.0], [4.224, 6.336, 2.0], [2.112, 0.0, 2.0], [4.224, 2.112, 2.0], [6.336, 4.224, 2.0], [0.0, 6.336, 2.0], [6.336, 0.0, 2.0], [0.0, 2.112, 2.0], [4.224, 4.224, 2.0], [6.336, 6.336, 2.0], [4.224, 0.0, 2.0], [6.336, 2.112, 2.0], [0.0, 4.224, 2.0], [2.112, 6.336, 2.0], [0.0, 0.0, 2.0], [2.112, 2.112, 2.0], [4.224, 4.224, 4.112], [6.336, 6.336, 4.112], [4.224, 0.0, 4.112], [6.336, 2.112, 4.112], [0.0, 4.224, 4.112], [2.112, 6.336, 4.112], [0.0, 0.0, 4.112], [2.112, 2.112, 4.112], [6.336, 4.224, 4.112], [0.0, 6.336, 4.112], [6.336, 0.0, 4.112], [0.0, 2.112, 4.112], [2.112, 4.224, 4.112], [4.224, 6.336, 4.112], [2.112, 0.0, 4.112], [4.224, 2.112, 4.112], [6.337, 4.224, 6.366], [0.0, 6.336, 6.217], [6.336, 0.0, 6.148], [0.0, 2.112, 6.217], [0.017, 4.224, 6.263], [2.112, 6.321, 6.262], [-0.017, 0.0, 6.263], [2.112, 2.128, 6.262], [-0.127, 4.224, 8.266], [2.112, 6.465, 8.265], [0.127, 0.0, 8.266], [2.112, 1.983, 8.266], [4.224, 2.112, 8.45], [2.112, 4.224, 8.381], [2.112, 0.0, 8.631], [4.224, 6.336, 8.45], [10.561, 0.0, 6.366], [4.224, 2.112, 6.217], [10.561, -4.224, 6.148], [4.224, -2.112, 6.217], [4.241, 0.0, 6.263], [6.336, 2.096, 6.262], [4.208, -4.224, 6.263], [6.336, -2.097, 6.262], [4.097, 0.0, 8.266], [6.337, 2.24, 8.265], [4.352, -4.225, 8.266], [6.336, -2.241, 8.266], [8.449, -2.112, 8.45], [6.337, 0.0, 8.381], [6.337, -4.225, 8.631], [8.449, 2.112, 8.45]], "held_atoms": [0, 1, 2, 3, 4, 5, 6, 7, 8, 9, 10, 11, 12, 13, 14, 15, 16, 17, 18, 19, 20, 21, 22, 23, 24, 25, 26, 27, 28, 29, 30, 31], "kicked_atoms": [40, 60, 63, 45], "direction_of_the_kick": [0, 0, 1], "moves_of_over_0.2_Å_by_the_end_of_the_trial_at_23.21_eV": {"Ti 34": [0.06, 0.0, 0.27], "Ti 40": [1.23, 0.01, 6.02], "Ti 41": [-0.09, -0.79, 0.53], "Ti 42": [-0.27, 0.0, 0.3], "Ti 43": [-0.09, 0.78, 0.52], "O 44": [-0.06, -0.08, 0.23], "O 45": [-0.86, 0.01, 0.75], "O 47": [-0.06, 0.07, 0.23], "Ti 48": [-0.18, 0.0, 0.31], "Ti 49": [-0.09, 0.02, 0.25], "Ti 51": [-0.09, -0.02, 0.26], "N 52": [-0.13, 0.0, 0.22], "Ti 56": [-0.08, 0.0, 0.23], "Ti 57": [-0.17, -0.12, 0.02], "Ti 58": [-0.12, 0.0, 0.25], "Ti 59": [-0.17, 0.12, 0.02], "O 60": [0.44, -0.9, 4.79], "O 61": [-0.12, 0.0, 0.28], "N 62": [0.06, 0.0, -0.29], "O 63": [0.47, 0.89, 4.78]}}, "run_times": ["r²SCAN relaxation in VASP (64 atoms): 775 s on 32 vCPUs (AMD EPYC).", "single point in VASP (r²SCAN), 7 runs (60 to 64 atoms): 137 to 1,278 s each on 32 vCPUs (AMD EPYC, Intel Xeon).", "single points of a free atom or molecule in VASP, in several spin states (r²SCAN), 4 runs (3 to 4 atoms): 116 to 431 s each on 16 vCPUs (AMD EPYC, Intel Xeon).", "a leg of a r²SCAN trajectory in VASP, 16 runs (64 atoms): 1,429 to 9,355 s each on 32 vCPUs (AMD EPYC, Intel Xeon).", "single points in VASP (r²SCAN, r²SCAN+rVV10, PBEsol, RPBE), 2 runs (60 to 64 atoms): 213 to 575 s each on 32 vCPUs (AMD EPYC).", "single points of a free atom or molecule in VASP, in several spin states (r²SCAN, r²SCAN+rVV10, PBEsol, RPBE) (4 atoms): 783 s on 16 vCPUs (AMD EPYC).", "r²SCAN single point in VASP, with Bader's charges by critic2 (64 atoms): 152 s on 32 vCPUs (AMD EPYC)."]}